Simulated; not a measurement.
{"reaction": "WO2(NEt2)2 → WO2(NEt2) + NEt2", "what": "Loss of NEt2 from bis(diethylamido)dioxotungsten as a radical, in the gas", "ligands": {"NEt2": "diethylamido"}, "about": "Each species is calculated as one uncharged molecule in vacuum, in its lowest form found, whatever its form in a real solid, liquid or vapour. Molecules are chosen to fill series, and some have never been made.", "series": ["Loss of NEt2 from MO2(NEt2)2 as a radical, in the gas", "Loss of X from WO2X2 as a radical, in the gas"], "method": {"program": "The DFT code, in Gaussian basis sets, with all electrons and scalar relativity (X2C).", "structures": "Shapes, conformers and spins were searched with the learned potential OrbMol-v2. The lowest few of each spin were then relaxed in PBE0-D3(BJ), which also gave the harmonic vibrations. That used x2c-TZVPPall on C and H, and the energies' basis on other atoms.", "energies": "Single points on those structures, each with a search for lower electronic states, in x2c-TZVPPall (quadruple zeta from K on) with added diffuse functions, and with no counterpoise correction. Open shells are unrestricted, and so is a singlet where that lowers it. Each species has the spin that is lowest in ωB97M-V, which is the main method. ωB97M(2) is a double hybrid. Its second-order term can fail badly for a partly filled d shell, above all in the first row.", "CCSD(T)": "On restricted Hartree–Fock orbitals, in x2c-TZVPPall, plus MP2's change on going to x2c-QZVPPall with added diffuse functions. Hf to Hg instead have cc-pwCVTZ-PP and cc-pwCVQZ-PP, with core potentials. The valence is correlated, with any shells just under it, and the rest is frozen. It isn't extrapolated to a complete basis.", "thermal_terms": "An ideal gas at 1 bar, of rigid rotors with PBE0-D3(BJ)'s unscaled harmonic vibrations. The entropy of modes under about 100 cm⁻¹ is damped by Grimme's formula. Only one conformer counts, so entropies and free energies of floppy molecules are rough. All the methods share these terms, and the spin–orbit shift.", "charges_and_bond_orders": "Intrinsic charges and spin populations come from the DFT code's own form of intrinsic atomic orbitals, and bond orders are Wiberg–Mayer indices in similar orbitals.", "spin_orbit_coupling": "Its shift is that of self-consistent two-component PBE0, in a triple-zeta basis with spin–orbit core potentials on heavy atoms. A light degenerate radical has its first-order lowering instead, and a free F, Cl or Br atom has its hydride's shift plus that lowering (an atom's from the DFT code's built-in PBE atom)."}, "check_against_measurements": "This reaction counts as unchecked, as the check had too few cases like it. On 30 measured transition metals' bond enthalpies (nearly all to F, Cl or methyl, and none of them to Zr or Hf), ωB97M-V is off by a mean of 18 kJ/mol (4.8%), and passes the marks that were set beforehand.", "check_of_the_search": "Of 139 random reactions that were searched again, with 2.5 times the effort and other random starts, 0 of 263 species and 2 of 32 saddles came out over 4 kJ/mol lower. The largest fall in a barrier was 41 kJ/mol (13%). The reaction enthalpies moved by a mean of 0.1 kJ/mol (0.04%). That leaves out 1 whose repeat hadn't ended.", "products_less_reactants": {"enthalpy_at_298_K_kJ_per_mol": {"ωB97M-V": 360.6, "PBE0-D3(BJ)": 358.8, "r²SCAN-D4": 350.4, "ωB97M(2)": 375.6, "CCSD(T)": 371.6}, "agreement": "The 5 values agree on its sign. They span 25 kJ/mol, or 7% of ωB97M-V's.", "its_parts_kJ_per_mol": {"ωB97M-V electronic energy": 373.4, "spin–orbit shift": -0.4, "PBE0-D3(BJ) zero-point energy": -13.7, "heating to 298 K": 1.3}, "PBE0-D3(BJ)_entropy_at_298_K_J_per_mol_K": 211, "ωB97M-V_Gibbs_energy_at_1_bar_kJ_per_mol": {"298 K": 298, "500 K": 254, "700 K": 211}, "D3(BJ)_dispersion's_part_of_PBE0's_value_kJ_per_mol": 26.2}, "the_broken_bond_in_PBE0-D3(BJ)": {"ligand": "NEt2", "distances_Å": {"W–N": 1.934}, "bond_order": 0.95, "relaxed_force_constant_N_per_m": 412, "ligand's_intrinsic_charge_e": -0.22, "ligand's_Bader_charge_e": -0.41, "electronic_energy_to_part_the_unrelaxed_fragments_kJ_per_mol": 406, "their_relaxation_afterwards_kJ_per_mol": {"the rest": -19, "the ligand": -16}}, "ceilings_on_the_rate": {"method": "A rough ceiling, as no path was searched: the equilibrium constant, times the rate at which the two products would rejoin if every collision of hard spheres 5 Å across did so, and at most kT/h. A barrier to rejoining, a change of spin or the need to line up makes the real rate lower, perhaps by powers of ten. It's the forward rate alone, in the high-pressure limit, so a small molecule at a reactor's pressure can be far slower, and a surface far faster. The rates aren't checked against measurements, and an error of 10 kJ/mol changes one 8-fold at 300 °C. The methods share their entropies, whose error can be tenfold too, and isn't in the spread.", "200 °C": {"log10_of_the_rate_per_s": {"ωB97M-V": -19.0, "PBE0-D3(BJ)": -18.8, "r²SCAN-D4": -17.8, "ωB97M(2)": -20.6, "CCSD(T)": -20.2}, "spread_across_methods_in_powers_of_ten": 2.8, "in_ωB97M-V": {"set_by": "the products' parting", "ΔH_kJ_per_mol": 359, "log10_of_the_prefactor_of_exp(−ΔH/RT)_per_s": 20.7}}, "300 °C": {"log10_of_the_rate_per_s": {"ωB97M-V": -12.0, "PBE0-D3(BJ)": -11.9, "r²SCAN-D4": -11.1, "ωB97M(2)": -13.4, "CCSD(T)": -13.0}, "spread_across_methods_in_powers_of_ten": 2.3, "in_ωB97M-V": {"set_by": "the products' parting", "ΔH_kJ_per_mol": 358, "log10_of_the_prefactor_of_exp(−ΔH/RT)_per_s": 20.6}}, "400 °C": {"log10_of_the_rate_per_s": {"ωB97M-V": -7.2, "PBE0-D3(BJ)": -7.0, "r²SCAN-D4": -6.4, "ωB97M(2)": -8.3, "CCSD(T)": -8.0}, "spread_across_methods_in_powers_of_ten": 2.0, "in_ωB97M-V": {"set_by": "the products' parting", "ΔH_kJ_per_mol": 357, "log10_of_the_prefactor_of_exp(−ΔH/RT)_per_s": 20.5}}}, "species": [{"species": "WO2(NEt2)2", "name": "bis(diethylamido)dioxotungsten", "formula": "C8H20N2O2W", "spin": "singlet", "starts_relaxed": {"by the learned potential": 72, "by DFT, until clearly higher": 2}, "in_PBE0-D3(BJ)": {"bonds_to_the_centre": [{"ligand": "O", "count": 2, "distances_Å": {"W–O": 1.714}, "bond_order": 1.72, "relaxed_force_constant_N_per_m": 830, "ligand's_intrinsic_charge_e": -0.66}, {"ligand": "NEt2", "count": 2, "distances_Å": {"W–N": 1.934}, "bond_order": 0.95, "relaxed_force_constant_N_per_m": 412, "ligand's_intrinsic_charge_e": -0.22}], "angles_degrees": {"N–W–N": [110], "N–W–O": [108], "O–W–O": [115]}, "centre's_charge_e": {"intrinsic": 1.76, "Bader": 2.77}, "dipole_moment_D": 5.12, "highest_filled_level_eV": -6.51, "orbital_gap_eV": 5.75, "zero_point_energy_kJ_per_mol": 747.6, "entropy_at_298_K_J_per_mol_K": 570, "strongest_harmonic_infrared_bands_[cm⁻¹,km/mol]": [[977, 173], [1019, 129], [1044, 147], [3030, 124], [3128, 153]], "atoms_Å": "W 0.000 0.000 0.000; O -0.246 1.541 -0.707; O 1.636 -0.499 0.111; C 0.304 -2.988 -2.399; C -0.499 -2.698 -1.144; N -0.940 -1.310 -1.067; C -2.152 -1.004 -1.814; C -3.421 -1.362 -1.058; H -0.268 -2.761 -3.300; H 1.214 -2.386 -2.408; H 0.587 -4.042 -2.438; H -1.376 -3.353 -1.089; H 0.109 -2.930 -0.267; H -2.123 -1.539 -2.771; H -2.153 0.061 -2.055; H -3.448 -2.423 -0.800; H -3.491 -0.790 -0.131; H -4.302 -1.143 -1.663; C -1.337 2.208 2.850; C -1.825 0.955 2.145; N -0.737 0.052 1.787; C -0.284 -0.827 2.857; C -1.152 -2.065 3.014; H -0.682 2.778 2.189; H -2.180 2.842 3.132; H -0.781 1.965 3.757; H -2.367 1.240 1.241; H -2.542 0.415 2.774; H -0.266 -0.262 3.795; H 0.747 -1.122 2.652; H -1.132 -2.668 2.103; H -0.794 -2.681 3.841; H -2.192 -1.802 3.218"}}, {"species": "WO2(NEt2)", "name": "(diethylamido)dioxotungsten", "formula": "C4H10NO2W", "spin": "doublet", "⟨S²⟩_in_ωB97M-V": 0.756, "starts_relaxed": {"by the learned potential": 32, "by DFT, until clearly higher": 3}, "in_PBE0-D3(BJ)": {"bonds_to_the_centre": [{"ligand": "O", "count": 2, "distances_Å": {"W–O": 1.71}, "bond_order": 1.77, "relaxed_force_constant_N_per_m": 839, "ligand's_intrinsic_charge_e": -0.65}, {"ligand": "NEt2", "count": 1, "distances_Å": {"W–N": 1.93}, "bond_order": 1.05, "relaxed_force_constant_N_per_m": 405, "ligand's_intrinsic_charge_e": -0.18}], "angles_degrees": {"N–W–O": [117, 121], "O–W–O": [116]}, "centre's_charge_e": {"intrinsic": 1.49, "Bader": 2.3}, "centre's_intrinsic_spin_population": 1.08, "dipole_moment_D": 5.9, "highest_filled_level_eV": -6.77, "orbital_gap_eV": 3.9, "zero_point_energy_kJ_per_mol": 381.3, "entropy_at_298_K_J_per_mol_K": 444, "strongest_harmonic_infrared_bands_[cm⁻¹,km/mol]": [[981, 205], [1031, 122], [1162, 42], [3031, 34], [3141, 47]], "atoms_Å": "W 0.000 0.000 0.000; O -1.024 0.842 1.080; O 1.204 -0.978 0.719; C -2.538 1.049 -1.811; C -1.875 -0.173 -2.405; N -0.642 -0.557 -1.732; C 0.100 -1.612 -2.432; C -0.590 -2.964 -2.416; H -3.430 1.298 -2.387; H -1.870 1.914 -1.837; H -2.837 0.886 -0.775; H -2.575 -1.014 -2.392; H -1.626 0.011 -3.457; H 0.264 -1.278 -3.463; H 1.086 -1.706 -1.970; H -1.549 -2.942 -2.932; H -0.754 -3.296 -1.390; H 0.038 -3.703 -2.916"}}, {"species": "NEt2", "name": "diethylaminyl radical", "formula": "C4H10N", "smiles": "CC[N]CC", "spin": "doublet", "⟨S²⟩_in_ωB97M-V": 0.754}], "run_times": ["search over shapes, conformers and spins, with the learned potential OrbMol-v2, 3 runs (15 to 33 atoms): 29 to 1,080 s each on 4 vCPUs (AMD EPYC).", "PBE0-D3(BJ) relaxations and vibrations, in the DFT code (33 atoms): 883 s on 16 vCPUs (AMD EPYC).", "single points in four functionals, with PBE0's charges and bond orders, in the DFT code (33 atoms): 272 s on 16 vCPUs (AMD EPYC).", "PBE0-D3(BJ) relaxations and vibrations, in the DFT code (18 atoms): 884 s on 8 vCPUs (AMD EPYC).", "single points in four functionals, with PBE0's charges and bond orders, in the DFT code (18 atoms): 169 s on 8 vCPUs (AMD EPYC).", "PBE0-D3(BJ) relaxations and vibrations, in the DFT code (15 atoms): 48 s on 4 vCPUs (AMD EPYC).", "single points in four functionals, with PBE0's charges and bond orders, in the DFT code (15 atoms): 64 s on 4 vCPUs (AMD EPYC).", "PBE0 single points without and with spin–orbit coupling, in the DFT code (33 atoms): 41 s on 16 vCPUs (AMD EPYC).", "CCSD(T) in a triple-zeta basis, and MP2 in a quadruple-zeta one, in the DFT code, 2 runs (18 to 33 atoms): 72 to 73 s each on one H200.", "PBE0 single points without and with spin–orbit coupling, in the DFT code (18 atoms): 89 s on 8 vCPUs (Intel Xeon).", "PBE0 single points without and with spin–orbit coupling, in the DFT code (15 atoms): 57 s on 4 vCPUs (AMD EPYC).", "CCSD(T) in a triple-zeta basis, and MP2 in a quadruple-zeta one, in the DFT code (15 atoms): 129 s on 16 vCPUs (AMD EPYC).", "PBE0-D3(BJ) single points of the two unrelaxed fragments, in the DFT code (18 atoms): 22 s on 8 vCPUs (AMD EPYC)."]}